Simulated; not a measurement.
{"formula": "Ti5FeCo6", "space_group": "Immm", "property": "relaxed structure and formation energy", "method": {"name": "r²SCAN", "program": "dft", "known_error": "On magnetic metals in our tests, it missed measured formation enthalpies by 0.08 eV per atom and volumes by 2% on average. Its competing phases and elements may have used any of our builds. Put on one zero, their energies agreed within 0.13 meV per atom in nine of ten, but about one magnetic run in fifty ended in another state."}, "notes": ["A learned potential took the relaxation's first steps, and DFT finished it. No distortion of lower symmetry was looked for, except any that an order of spins or orbitals brings, so the crystal may be unstable against one.", "The hull is built from a list of measured and predicted phases of these elements, in the same method. Most of those were relaxed by a learned potential and then loosely by DFT, which in a few left the potential's cell as it was.", "In our tests the cohesive energies of 22 transition metals missed by 0.4 eV per atom on average, and a compound carries its elements' errors in proportion.", "The states at the Fermi level are averaged over about 0.1 eV.", "A label such as Ti1 counts that element's sites, in the structure's order.", "The formation energy is relative to ω-Ti (lower in r²SCAN than its usual form), ferromagnetic bcc Fe and ferromagnetic fcc Co (lower in r²SCAN than its usual form).", "Our list of phases has no other structure of this formula, so none was compared.", "r²SCAN puts the magnetic metals Cr, Fe and Co too low in energy beside many of their compounds, so one that has been made can seem unstable, most of all where that element is among its competing phases. In our tests, the formation energies of CoSb, Co₂P, Zr₂Co, HfCo₂, FeGe, FeSi and Cr₃Si lay about 0.1 to 0.2 eV per atom above measured ones, but those of Pt's alloys with Cr or Fe (CrPt₃, FePt, FePt₃ and Fe₃Pt) lay about as far below.", "r²SCAN can give a metal moments that are too large, or that the real one lacks, and can choose the wrong order."], "values": {"formation_energy_eV_per_atom": -0.363, "energy_above_hull_meV_per_atom": 14, "cohesive_energy_eV_per_atom": 5.07, "band_gap_eV": 0.0, "states_at_fermi_level_per_eV_per_atom": 0.49, "unenhanced_sommerfeld_coefficient_mJ_per_K2_per_mol_of_atoms": 1.16, "density_g_per_cm3": 6.9, "volume_Å3_per_atom": 13.01, "magnetic_order": "ferromagnetic", "kind_of_order_is_decided_in_this_method": true, "net_moment_μB_per_formula_unit": 9.15, "dimensions_of_bonding": 3, "is_polar": false, "nearest_neighbours_Å": {"Ti–Co": 2.53, "Fe–Co": 2.55}, "neighbours": {"Ti1": "8 Co (4 at 2.56 and 4 at 2.57 Å), 2 Fe at 2.96 Å and 4 Ti at 2.97 Å", "Ti2": "8 Co (2 at 2.53, 4 at 2.56 and 2 at 2.61 Å), 2 Fe at 2.94 Å and 4 Ti (2 at 2.96 and 2 at 2.98 Å)", "Ti3": "8 Co (6 at 2.57 and 2 at 2.58 Å) and 6 Ti (2 at 2.96, 2 at 2.97 and 2 at 2.98 Å)", "Fe": "8 Co (4 at 2.55 and 4 at 2.56 Å) and 6 Ti (4 at 2.94 and 2 at 2.96 Å)", "Co1": "6 Ti (2 at 2.53, 2 at 2.57 and 2 at 2.58 Å), 2 Fe at 2.56 Å and 6 Co (1 at 2.94, 4 at 2.96 and 1 at 2.98 Å)", "Co2": "1 Fe at 2.55 Å, 7 Ti (3 at 2.56, 3 at 2.57 and 1 at 2.61 Å) and 6 Co (1 at 2.95, 2 at 2.96 and 3 at 2.98 Å)"}, "lowest_mixture_of_other_formulas": [{"formula": "TiCo", "space_group": "Pm-3m", "share_of_atoms": 0.833, "formation_energy_eV_per_atom": -0.408, "structure_is_from": "the Materials Project"}, {"formula": "FeCo", "space_group": "Pm-3m", "share_of_atoms": 0.167, "formation_energy_eV_per_atom": -0.219, "structure_is_from": "the Materials Project"}], "energy_above_that_mixture_meV_per_atom": 14}, "structure": {"cell": {"a": 4.191, "b": 5.924, "c": 12.58}, "sites": [["Ti", "2a", 0, 0, 0], ["Ti", "4i", 0, 0, 0.336], ["Ti", "4j", 0.5, 0, 0.1674], ["Fe", "2d", 0.5, 0, 0.5], ["Co", "4h", 0, 0.2482, 0.5], ["Co", "8l", 0, 0.2512, 0.1656]], "relaxed_in": "r²SCAN", "before_relaxation": {"source": "a calculated one from the Alexandria database", "space_group": "Immm", "cell": {"a": 3.995, "b": 6.429, "c": 11.781}, "sites": [["Ti", "2a", 0, 0, 0], ["Ti", "4i", 0, 0, 0.3617], ["Ti", "4j", 0.5, 0, 0.1821], ["Fe", "2d", 0.5, 0, 0.5], ["Co", "4h", 0, 0.2847, 0.5], ["Co", "8l", 0, 0.232, 0.1666]]}}, "notes_on_the_results": {"notes": ["The relaxed crystal is itself among the listed phases, one from Alexandria."]}, "run_times": {"relaxation_and_ground_state": ["The learned potential PET-OMat, first guess at the structure, which DFT may not use (12 atoms): 8 s on 4 vCPUs (AMD EPYC).", "r²SCAN single point, 5 runs (12 atoms, spin-polarised): from 26 s (72 k-points) to 3.9 min (320 k-points, light settings) on 4 vCPUs, summing to 8.6 min.", "r²SCAN single point, 2 runs (12 atoms, spin-polarised, light settings): 96 s (288 k-points) and 6.2 min (320 k-points) on 16 vCPUs (Intel Xeon).", "r²SCAN single point (24 atoms, 160 k-points, spin-polarised, light settings): 2.6 min on one H100 GPU.", "r²SCAN relaxation, 2 runs (12 atoms, spin-polarised): 17 s (243 k-points, 2 steps) and 30 s (240 k-points, 9 steps) on 16 vCPUs.", "r²SCAN relaxation, 2 runs (24 atoms, spin-polarised): 5 s (150 k-points, 5 steps) and 7 s (144 k-points, 9 steps) on one H100 GPU.", "r²SCAN single point, 13 runs: from 15 s (12 atoms, 320 k-points, light settings) to 4.6 min (24 atoms, 160 k-points, spin-polarised, light settings) on 4 vCPUs, summing to 17 min.", "r²SCAN single point, 5 runs (24 atoms, spin-polarised, light settings): from 3 s (160 k-points) to 4 s (216 k-points) on one H100 GPU, summing to 19 s.", "r²SCAN single point, 3 runs (24 atoms, spin-polarised): from 30 s (240 k-points, light settings) to 61 s (288 k-points) on 16 vCPUs, summing to 2.2 min.", "r²SCAN single point, with its SCF unconverged, 2 runs (spin-polarised, light settings): 8.6 min (12 atoms, 320 k-points) and 12 min (24 atoms, 160 k-points) on 4 vCPUs (Intel Xeon).", "r²SCAN single point with band energies (12 atoms, 560 k-points, bands at 235 k-points, spin-polarised): 34 s on 16 vCPUs (AMD EPYC).", "Together these used 6.1 vCPU-hours and 3.1 min of an H100."]}}